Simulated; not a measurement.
{"material": "amorphous SiO₂/largely crystalline HfO₂ with an oxide layer of 75% Zr and 25% P", "family": "dipole layers between amorphous silica and largely crystalline hafnia", "design": {"dopant": "P", "codopant": "Zr", "share": 75}, "added_cations_1e14_per_cm2": {"P": 1.81, "Zr": 5.44}, "method": "Learned potentials made this structure. NEP89 quenched the two films, and PET-MAD relaxed them, and then, with every mass set to 25 u, melted the middle of the stack at 5000 K, held it at 3200 K for 4.5 ps, cooled it to 1400 K in 9 ps and then to 100 K, and relaxed it. r²SCAN at 500 eV (PAW, Γ point, dipole correction) then relaxed it for up to 12 steps, towards 0.12 eV/Å. Atoms tagged 0 stayed where the potentials put them, and those tagged 2 moved as one body. The undoped stacks' and crystalline oxides' values were calculated beforehand in the DFT code, with the same PAW files. A threshold shift is the vacuum step of a blank, which is the same stack with a layer of HfO₂, less this stack's. In trials with P alone, no chain of bonds joined the silica to the hafnia in 3 of 16 cells. The shift of such a cell is that of two separate faces with the oxide between them, and not of a bonded gate stack.", "check_against_measurements": "This method missed its check: for six elements, differences between mean shifts were 0.32 V off, where 0.25 was allowed and predicting no change gives 0.44. That supports a large change's direction, and not its size. The other quantities are unchecked. No measured shift was compared for P. No measured shift was compared for Zr.", "limits": "There is no silicon channel, gate metal or fixed charge, and the layer was put at the interface by hand. The potentials have no explicit long-range electrostatics. PET-MAD's energies favour large dipoles more than r²SCAN's do, so it probably exaggerates differences between layers. The slab's free faces can set its gap. The melt's height is fixed by an assumed volume for each oxide, which the added thickness mostly repeats.", "note": "This is one small glass. Its step scatters from glass to glass by 0.6 to 1.2 V, depending on the layer, so only the mean of many is a prediction. A state's shares are as the DFT code divides it among the atoms, and another division would give other shares.", "zero_of_the_shifts": "The blank only adds HfO₂ to HfO₂, which should shift nothing, yet its vacuum step lies 0.26 ± 0.05 V from that of the stack with no layer, for an unknown cause. So the zero of these shifts is unsure by about that much, and those from the blank were mostly more negative than the measured ones. This layer's mean shift is negative from the blank and positive from the stack with no layer, so the calculation doesn't show which way it moves a threshold.", "threshold_shift_of_all_cells_V": {"mean": -0.114, "standard_error": 0.075, "cells": 125, "mean_from_the_stack_with_no_layer": 0.138}, "r2SCAN": {"vacuum_step_hafnia_less_silica_eV": -0.647, "slab_gap_eV": 3.956, "highest_filled_state_shares": {"O": 0.94, "Si": 0.0, "Hf": 0.05, "P": 0.0, "Zr": 0.0}, "lowest_empty_state_shares": {"O": 0.33, "Si": 0.0, "Hf": 0.07, "P": 0.0, "Zr": 0.59}, "threshold_shift_V": -0.642, "largest_force_left_eV_per_angstrom": 0.191, "dopants": {"P": {"effective_coordination_number": 3.94, "oxygen_bond_angstrom": 1.541, "share_of_its_oxygens_on_Si": 0.12, "share_of_its_oxygens_on_Hf": 0.5}, "Zr": {"effective_coordination_number": 4.87, "oxygen_bond_angstrom": 2.064, "share_of_its_oxygens_on_Si": 0.08, "share_of_its_oxygens_on_Hf": 0.71}}, "Si_O_Si_bridges": 46, "oxygens_on_one_Si": 4, "O_O_bonds": 0}, "structure_from_the_learned_potentials": {"cell_angstrom": [10.5, 10.5, 29.0], "elements": "O O O Si O Si Si Si Si O O O Si O O Si O O Si O Si O O Si O Si O Si O Si O O O O O Si O O Si O Si O O O O O O Si O O O O O O O Si O Si Si Si Si O Si O O O O O Si O O O O Hf O Hf Hf O O O O O O O O O Hf Hf O O O Hf O Hf O O O O Hf O Hf O O O Hf O Hf Hf O O O O Hf Hf Hf O Hf Hf O Hf O O O Hf Hf Hf O O O Hf O Hf O O O O O O O O Hf O O O P O Zr O O O O O O O O O O O Zr O Zr P O O O Zr O Zr Zr", "tags": "1010011110010111110000110000100011111101010100100001000111101011010101002212212212222111212111222221221121112122122111121111221212211121211112221111111111111111111111111", "positions_angstrom": [[2.581, 4.476, 10.22], [8.64, 5.703, 7.333], [2.365, 9.78, 8.968], [5.654, 4.928, 6.523], [6.681, 10.021, 8.632], [6.155, 1.035, 8.864], [2.337, 4.158, 11.813], [2.029, 7.162, 12.046], [1.393, 4.666, 9.08], [6.353, 4.644, 7.969], [8.553, 8.902, 7.214], [1.57, 2.712, 11.967], [1.719, 0.686, 8.314], [8.425, 0.616, 11.751], [9.036, 5.884, 11.668], [9.503, 10.031, 11.247], [4.791, 1.009, 9.718], [0.516, 0.138, 11.578], [2.967, 1.622, 5.744], [2.766, 3.223, 5.433], [8.082, 9.222, 8.712], [2.188, 3.916, 7.802], [7.345, 8.036, 9.605], [1.727, 1.235, 11.25], [8.873, 7.211, 5.185], [7.969, 4.474, 8.179], [9.904, 9.843, 5.173], [2.728, 4.519, 6.387], [10.44, 4.458, 15.486], [0.227, 0.651, 5.714], [0.451, 7.987, 6.555], [4.494, 1.259, 5.251], [8.496, 3.195, 11.642], [9.299, 9.824, 9.622], [8.044, 4.699, 9.716], [2.98, 8.272, 9.21], [1.518, 1.568, 9.654], [8.29, 7.035, 13.827], [8.563, 2.838, 5.792], [3.256, 0.714, 11.703], [8.208, 5.837, 5.762], [7.287, 1.864, 9.694], [2.876, 1.287, 7.339], [6.005, 1.657, 11.939], [8.455, 3.114, 7.405], [5.592, 3.574, 5.657], [1.659, 5.554, 12.282], [9.53, 8.482, 6.001], [0.432, 0.506, 7.33], [6.58, 5.996, 5.714], [1.726, 0.815, 5.052], [2.135, 7.587, 10.455], [4.114, 5.325, 6.648], [0.811, 6.047, 8.341], [7.326, 1.817, 5.376], [8.155, 7.171, 12.193], [4.578, 8.042, 9.644], [4.86, 0.62, 11.285], [5.96, 8.261, 10.535], [1.43, 6.865, 7.089], [7.538, 1.894, 11.316], [1.761, 5.754, 5.938], [9.142, 4.485, 10.841], [0.054, 4.236, 10.013], [8.563, 4.352, 5.106], [3.459, 7.488, 12.74], [5.712, 1.647, 7.49], [6.578, 7.279, 11.746], [5.797, 2.002, 5.919], [9.05, 8.583, 11.944], [2.737, 7.598, 7.719], [9.898, 2.016, 5.41], [8.227, 3.068, 22.134], [9.701, 10.067, 23.519], [4.176, 3.16, 18.518], [9.702, 3.067, 23.519], [1.863, 8.317, 22.416], [1.619, 1.511, 20.189], [0.496, 4.815, 23.886], [2.976, 6.567, 22.131], [5.228, 3.015, 14.568], [5.697, 6.569, 21.937], [8.555, 1.318, 23.947], [3.304, 4.817, 23.945], [8.225, 6.57, 22.135], [6.504, 4.783, 19.802], [8.04, 10.252, 19.327], [2.47, 6.637, 19.437], [0.496, 8.318, 23.89], [5.827, 10.088, 18.467], [5.696, 10.067, 21.938], [6.227, 6.878, 19.349], [9.126, 9.881, 14.517], [8.035, 4.308, 18.304], [0.45, 3.066, 21.931], [5.745, 1.317, 23.894], [2.979, 3.067, 22.131], [8.556, 8.319, 23.948], [4.45, 3.066, 23.521], [4.278, 1.254, 20.118], [7.114, 1.318, 22.423], [3.303, 1.318, 23.944], [6.387, 0.766, 15.705], [3.706, 0.518, 16.894], [7.115, 4.818, 22.421], [0.787, 9.277, 15.653], [2.259, 9.442, 17.036], [0.704, 10.064, 19.772], [0.447, 10.066, 21.932], [9.258, 3.732, 19.658], [0.448, 6.568, 21.932], [8.557, 4.82, 23.946], [9.933, 7.242, 18.053], [7.112, 8.318, 22.424], [1.866, 4.815, 22.416], [1.649, 8.273, 20.422], [1.817, 4.904, 16.64], [5.631, 2.77, 19.756], [9.603, 0.807, 19.793], [4.447, 10.067, 23.522], [7.119, 4.913, 16.393], [6.263, 7.647, 17.463], [1.852, 4.853, 20.308], [3.863, 7.206, 14.627], [1.864, 1.318, 22.415], [9.701, 6.568, 23.519], [1.432, 7.879, 18.005], [5.745, 4.816, 23.891], [6.915, 8.506, 20.256], [4.448, 6.566, 23.521], [5.7, 3.066, 21.937], [2.965, 1.637, 18.445], [3.687, 3.952, 12.783], [9.211, 7.465, 16.198], [3.303, 8.317, 23.943], [2.853, 9.973, 19.042], [0.496, 1.318, 23.887], [6.95, 1.25, 20.31], [5.874, 7.995, 14.986], [9.606, 8.777, 19.327], [0.634, 3.333, 19.739], [2.975, 10.067, 22.132], [8.224, 10.068, 22.135], [5.744, 8.317, 23.896], [9.617, 3.193, 15.477], [2.193, 6.436, 15.356], [10.051, 8.222, 14.313], [4.774, 5.403, 14.54], [8.19, 6.333, 18.588], [4.32, 7.599, 19.641], [5.578, 9.645, 11.362], [8.344, 3.14, 14.592], [6.701, 2.773, 17.981], [3.752, 8.722, 15.949], [1.548, 3.076, 17.931], [3.144, 5.722, 17.842], [0.383, 5.506, 18.115], [0.908, 7.946, 12.886], [7.251, 6.813, 15.818], [8.964, 2.902, 16.89], [6.753, 2.68, 15.895], [4.118, 4.022, 14.305], [8.363, 10.301, 17.368], [2.94, 3.773, 15.227], [0.86, 0.305, 17.725], [4.68, 9.789, 20.043], [10.479, 1.95, 15.2], [9.873, 0.248, 16.174], [5.514, 9.697, 16.508]]}, "structure_after_r2SCAN": {"cell_angstrom": [10.5, 10.5, 29.0], "elements": "O O O Si O Si Si Si Si O O O Si O O Si O O Si O Si O O Si O Si O Si O Si O O O O O Si O O Si O Si O O O O O O Si O O O O O O O Si O Si Si Si Si O Si O O O O O Si O O O O Hf O Hf Hf O O O O O O O O O Hf Hf O O O Hf O Hf O O O O Hf O Hf O O O Hf O Hf Hf O O O O Hf Hf Hf O Hf Hf O Hf O O O Hf Hf Hf O O O Hf O Hf O O O O O O O O Hf O O O P O Zr O O O O O O O O O O O Zr O Zr P O O O Zr O Zr Zr", "tags": "1010011110010111110000110000100011111101010100100001000111101011010101002212212212222111212111222221221121112122122111121111221212211121211112221111111111111111111111111", "positions_angstrom": [[2.635, 4.52, 10.189], [8.64, 5.703, 7.333], [2.358, 9.786, 8.954], [5.654, 4.928, 6.523], [6.681, 10.021, 8.632], [6.157, 1.036, 8.862], [2.457, 4.216, 11.795], [2.065, 7.182, 11.973], [1.418, 4.676, 9.08], [6.353, 4.644, 7.969], [8.553, 8.902, 7.214], [1.715, 2.757, 11.953], [1.719, 0.686, 8.314], [8.42, 0.604, 11.709], [9.094, 5.9, 11.591], [9.537, 10.068, 11.206], [4.795, 1.004, 9.715], [0.534, 0.198, 11.548], [2.967, 1.622, 5.744], [2.766, 3.223, 5.433], [8.082, 9.222, 8.712], [2.188, 3.916, 7.802], [7.351, 8.031, 9.585], [1.776, 1.269, 11.244], [8.873, 7.211, 5.185], [7.969, 4.474, 8.179], [9.904, 9.843, 5.173], [2.728, 4.519, 6.387], [10.796, 4.502, 14.964], [0.227, 0.651, 5.714], [0.451, 7.987, 6.555], [4.494, 1.259, 5.251], [8.535, 3.181, 11.595], [9.309, 9.847, 9.587], [8.063, 4.692, 9.708], [2.976, 8.283, 9.192], [1.55, 1.588, 9.646], [8.339, 7.083, 13.7], [8.563, 2.838, 5.792], [3.281, 0.69, 11.703], [8.208, 5.837, 5.762], [7.287, 1.874, 9.674], [2.876, 1.287, 7.339], [6.023, 1.661, 11.92], [8.455, 3.114, 7.405], [5.592, 3.574, 5.657], [1.718, 5.584, 12.25], [9.53, 8.482, 6.001], [0.432, 0.506, 7.33], [6.58, 5.996, 5.714], [1.726, 0.815, 5.052], [2.089, 7.583, 10.38], [4.114, 5.325, 6.648], [0.811, 6.047, 8.341], [7.326, 1.817, 5.376], [8.203, 7.188, 12.081], [4.573, 8.065, 9.63], [4.882, 0.622, 11.281], [5.957, 8.265, 10.516], [1.43, 6.865, 7.089], [7.551, 1.896, 11.294], [1.761, 5.754, 5.938], [9.18, 4.474, 10.813], [0.091, 4.212, 9.997], [8.563, 4.352, 5.106], [3.557, 7.513, 12.511], [5.712, 1.647, 7.49], [6.603, 7.274, 11.7], [5.797, 2.002, 5.919], [9.118, 8.593, 11.862], [2.737, 7.598, 7.719], [9.898, 2.016, 5.41], [8.474, 3.194, 21.908], [9.948, 10.193, 23.293], [4.658, 3.167, 18.031], [9.95, 3.193, 23.293], [2.111, 8.443, 22.19], [1.963, 1.574, 19.99], [0.744, 4.941, 23.66], [3.224, 6.693, 21.905], [5.542, 3.22, 14.412], [5.945, 6.695, 21.711], [8.803, 1.444, 23.721], [3.552, 4.943, 23.719], [8.472, 6.696, 21.909], [6.782, 4.913, 19.645], [8.345, 10.459, 19.078], [2.791, 6.783, 19.361], [0.743, 8.444, 23.663], [6.104, 10.158, 18.122], [5.944, 10.193, 21.712], [6.524, 6.948, 19.213], [9.367, 10.075, 14.297], [8.636, 4.553, 17.981], [0.698, 3.192, 21.705], [5.992, 1.443, 23.668], [3.226, 3.193, 21.904], [8.804, 8.445, 23.722], [4.698, 3.192, 23.295], [4.606, 1.399, 19.793], [7.361, 1.444, 22.197], [3.551, 1.444, 23.718], [6.579, 0.948, 15.46], [3.903, 0.611, 16.624], [7.363, 4.944, 22.195], [0.761, 9.146, 15.718], [2.432, 9.445, 16.877], [0.991, 10.206, 19.568], [0.695, 10.192, 21.706], [9.537, 3.838, 19.487], [0.696, 6.694, 21.706], [8.804, 4.946, 23.72], [10.112, 7.439, 17.73], [7.359, 8.445, 22.198], [2.113, 4.942, 22.19], [1.899, 8.423, 20.209], [1.976, 4.999, 16.442], [6.027, 2.936, 19.426], [9.935, 1.025, 19.559], [4.695, 10.193, 23.296], [7.42, 4.961, 16.184], [6.351, 7.5, 17.292], [2.005, 4.964, 20.069], [4.004, 7.366, 14.395], [2.112, 1.444, 22.189], [9.948, 6.694, 23.292], [1.659, 7.83, 17.867], [5.993, 4.943, 23.665], [7.154, 8.692, 20.014], [4.696, 6.692, 23.295], [5.947, 3.192, 21.711], [3.297, 1.761, 18.174], [3.861, 4.11, 12.708], [9.094, 7.64, 16.028], [3.55, 8.443, 23.717], [3.146, 10.039, 18.777], [0.743, 1.444, 23.66], [7.207, 1.34, 20.079], [5.957, 8.219, 14.801], [9.869, 8.991, 19.025], [0.876, 3.315, 19.586], [3.223, 10.194, 21.906], [8.472, 10.194, 21.909], [5.991, 8.443, 23.67], [9.967, 3.259, 15.081], [2.429, 6.539, 15.206], [10.059, 8.316, 14.189], [5.031, 5.595, 14.424], [8.517, 6.54, 18.563], [4.601, 7.734, 19.48], [5.607, 9.648, 11.352], [8.618, 3.182, 14.321], [7.284, 2.917, 17.815], [3.774, 8.994, 15.508], [1.841, 3.212, 17.774], [3.219, 5.775, 17.739], [0.135, 5.5, 17.466], [1.004, 8.004, 12.844], [7.228, 6.863, 15.594], [9.419, 3.013, 16.551], [7.106, 2.848, 15.748], [4.395, 4.185, 14.209], [8.636, 10.634, 17.138], [3.242, 3.907, 15.15], [1.178, 0.447, 17.478], [5.034, 9.929, 19.777], [10.8, 1.996, 14.795], [10.152, 0.429, 15.968], [5.603, 9.947, 16.17]]}, "run_times": ["melt and quench of 2 cells with the learned potential PET-MAD, 64 runs (169 atoms): 2,249 to 5,240 s each on 4 vCPUs (AMD EPYC, Intel Xeon).", "r²SCAN relaxation, 126 runs (169 atoms): 118 to 813 s each on 16 vCPUs (AMD EPYC, Intel Xeon).", "HSE06 single point, 3 runs (169 atoms): 500 to 731 s each on 16 vCPUs (AMD EPYC)."]}